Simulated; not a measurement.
{"series": "dissociative adsorption, as the cover of the other sites changes (reaction: PH₃(g) → PH₂* + H*; crystal: Ge; face: (001)-2×1; at the two atoms of one dimer (bare Ge and bare Sn))", "what_changes": "the cover of the other sites", "about": "These values are gathered from the members' own records, and the series may have further members that aren't given here. A pair of members is compared in the methods that have both. The methods disagree on it if two put it in opposite orders, each by more than any stated margin, and it's otherwise too close to tell if one is within that margin. Signs are counted likewise. A percentage is null where the mean size is within the margin. Agreement between methods doesn't show that they're right.", "quantities": [{"quantity": "the barrier from the lowest earlier minimum on the surface to the saddle, in eV", "methods_and_checks": [{"for": ["H"], "about": "Plane-wave PAW DFT on slabs in the DFT code, with no zero-point terms. A learned potential proposed the structures, r²SCAN+rVV10 converged them, and any other method is a single point on those. This sort of step missed our check against measurements. Against 3 measured activation energies of hydrides' and HCl's sticking on Si(001) and Ge(001), with zero-point terms added and the lowest of our mechanisms for each, r²SCAN+rVV10 was off by 0.33 eV on average (98% of their mean size), and too low in each. On the same structures the error was 0.26 eV (77%) in HSE06-D3(BJ), 0.21 eV (62%) in rev-vdW-DF2, 0.19 eV (57%) in RPBE. An apparent activation energy of sticking is only a rough measure of the saddle's energy from the gas. RPBE has no dispersion term, so can put a state that dispersion binds, as it does a large adsorbed molecule, far too high. The methods' agreement is therefore also counted without it. A value “on a cluster” is a hybrid's on the slab, corrected to the named method on a cluster that is cut from it, and so isn't independent of that hybrid's."}, {"for": ["none"], "about": "Plane-wave PAW DFT on slabs in the DFT code, with no zero-point terms. A learned potential proposed the structures, r²SCAN+rVV10 converged them, and any other method is a single point on those. This sort of step missed our check against measurements. Against 3 measured activation energies of hydrides' and HCl's sticking on Si(001) and Ge(001), with zero-point terms added and the lowest of our mechanisms for each, r²SCAN+rVV10 was off by 0.33 eV on average (98% of their mean size), and too low in each. On the same structures the error was 0.26 eV (77%) in HSE06-D3(BJ), 0.21 eV (62%) in rev-vdW-DF2, 0.19 eV (57%) in RPBE. An apparent activation energy of sticking is only a rough measure of the saddle's energy from the gas. RPBE has no dispersion term, so can put a state that dispersion binds, as it does a large adsorbed molecule, far too high. The methods' agreement is therefore also counted without it."}], "members": [{"member": "H", "note": "Its reaction energy is for the product in which PH₂ goes to the Sn atom and H to the Ge atom, and its other values are for a path on which PH₂ goes to the Ge atom and H to the Sn atom.", "r²SCAN+rVV10": 0.98, "HSE06-D3(BJ)": 1.11, "rev-vdW-DF2": 1.03, "RPBE": 1.01, "ωB97M-V on a cluster": 1.36}, {"member": "none", "r²SCAN+rVV10": 1.1, "HSE06-D3(BJ)": 1.23, "rev-vdW-DF2": 1.12, "RPBE": 1.1}], "agreement": {"margin": 0.03, "all methods but RPBE and ωB97M-V on a cluster": {"on_each_member's_sign": {"agree": 2, "disagree": 0}, "on_each_pair's_order": {"agree": 1, "disagree": 0}}, "all methods": {"on_each_member's_sign": {"agree": 2, "disagree": 0}, "on_each_pair's_order": {"agree": 1, "disagree": 0}}, "HSE06-D3(BJ) against r²SCAN+rVV10": {"on_each_member's_sign": {"agree": 2, "disagree": 0}, "on_each_pair's_order": {"agree": 1, "disagree": 0}, "mean_difference": 0.13, "mean_absolute_difference_as_percent_of_the_mean_size": 12.5, "mean_absolute_difference_in_changes_between_members_as_percent_of_their_mean_size": 0.0}, "rev-vdW-DF2 against r²SCAN+rVV10": {"on_each_member's_sign": {"agree": 2, "disagree": 0}, "on_each_pair's_order": {"agree": 1, "disagree": 0}, "mean_difference": 0.035, "mean_absolute_difference_as_percent_of_the_mean_size": 3.4, "mean_absolute_difference_in_changes_between_members_as_percent_of_their_mean_size": 25.0}, "RPBE against r²SCAN+rVV10": {"on_each_member's_sign": {"agree": 2, "disagree": 0}, "on_each_pair's_order": {"agree": 1, "disagree": 0}, "mean_difference": 0.015, "mean_absolute_difference_as_percent_of_the_mean_size": 1.4, "mean_absolute_difference_in_changes_between_members_as_percent_of_their_mean_size": 25.0}}}, {"quantity": "the largest rise on the whole way from the reactants to the products, any desorption included, in eV", "methods_and_checks": [{"for": ["H"], "about": "Plane-wave PAW DFT on slabs in the DFT code, with no zero-point terms. A learned potential proposed the structures, r²SCAN+rVV10 converged them, and any other method is a single point on those. This sort of step missed our check against measurements. Against 3 measured activation energies of hydrides' and HCl's sticking on Si(001) and Ge(001), with zero-point terms added and the lowest of our mechanisms for each, r²SCAN+rVV10 was off by 0.33 eV on average (98% of their mean size), and too low in each. On the same structures the error was 0.26 eV (77%) in HSE06-D3(BJ), 0.21 eV (62%) in rev-vdW-DF2, 0.19 eV (57%) in RPBE. An apparent activation energy of sticking is only a rough measure of the saddle's energy from the gas. RPBE has no dispersion term, so can put a state that dispersion binds, as it does a large adsorbed molecule, far too high. The methods' agreement is therefore also counted without it. A value “on a cluster” is a hybrid's on the slab, corrected to the named method on a cluster that is cut from it, and so isn't independent of that hybrid's."}, {"for": ["none"], "about": "Plane-wave PAW DFT on slabs in the DFT code, with no zero-point terms. A learned potential proposed the structures, r²SCAN+rVV10 converged them, and any other method is a single point on those. This sort of step missed our check against measurements. Against 3 measured activation energies of hydrides' and HCl's sticking on Si(001) and Ge(001), with zero-point terms added and the lowest of our mechanisms for each, r²SCAN+rVV10 was off by 0.33 eV on average (98% of their mean size), and too low in each. On the same structures the error was 0.26 eV (77%) in HSE06-D3(BJ), 0.21 eV (62%) in rev-vdW-DF2, 0.19 eV (57%) in RPBE. An apparent activation energy of sticking is only a rough measure of the saddle's energy from the gas. RPBE has no dispersion term, so can put a state that dispersion binds, as it does a large adsorbed molecule, far too high. The methods' agreement is therefore also counted without it."}], "members": [{"member": "H", "note": "Its reaction energy is for the product in which PH₂ goes to the Sn atom and H to the Ge atom, and its other values are for a path on which PH₂ goes to the Ge atom and H to the Sn atom.", "r²SCAN+rVV10": 0.98, "HSE06-D3(BJ)": 1.11, "rev-vdW-DF2": 1.03, "RPBE": 1.01, "ωB97M-V on a cluster": 1.36}, {"member": "none", "r²SCAN+rVV10": 1.1, "HSE06-D3(BJ)": 1.23, "rev-vdW-DF2": 1.12, "RPBE": 1.1}], "agreement": {"margin": 0.03, "all methods but RPBE and ωB97M-V on a cluster": {"on_each_member's_sign": {"agree": 2, "disagree": 0}, "on_each_pair's_order": {"agree": 1, "disagree": 0}}, "all methods": {"on_each_member's_sign": {"agree": 2, "disagree": 0}, "on_each_pair's_order": {"agree": 1, "disagree": 0}}, "HSE06-D3(BJ) against r²SCAN+rVV10": {"on_each_member's_sign": {"agree": 2, "disagree": 0}, "on_each_pair's_order": {"agree": 1, "disagree": 0}, "mean_difference": 0.13, "mean_absolute_difference_as_percent_of_the_mean_size": 12.5, "mean_absolute_difference_in_changes_between_members_as_percent_of_their_mean_size": 0.0}, "rev-vdW-DF2 against r²SCAN+rVV10": {"on_each_member's_sign": {"agree": 2, "disagree": 0}, "on_each_pair's_order": {"agree": 1, "disagree": 0}, "mean_difference": 0.035, "mean_absolute_difference_as_percent_of_the_mean_size": 3.4, "mean_absolute_difference_in_changes_between_members_as_percent_of_their_mean_size": 25.0}, "RPBE against r²SCAN+rVV10": {"on_each_member's_sign": {"agree": 2, "disagree": 0}, "on_each_pair's_order": {"agree": 1, "disagree": 0}, "mean_difference": 0.015, "mean_absolute_difference_as_percent_of_the_mean_size": 1.4, "mean_absolute_difference_in_changes_between_members_as_percent_of_their_mean_size": 25.0}}}, {"quantity": "the saddle's energy from the gas, in eV", "methods_and_checks": [{"for": ["H"], "about": "Plane-wave PAW DFT on slabs in the DFT code, with no zero-point terms. A learned potential proposed the structures, r²SCAN+rVV10 converged them, and any other method is a single point on those. This sort of step missed our check against measurements. Against 3 measured activation energies of hydrides' and HCl's sticking on Si(001) and Ge(001), with zero-point terms added and the lowest of our mechanisms for each, r²SCAN+rVV10 was off by 0.33 eV on average (98% of their mean size), and too low in each. On the same structures the error was 0.26 eV (77%) in HSE06-D3(BJ), 0.21 eV (62%) in rev-vdW-DF2, 0.19 eV (57%) in RPBE. An apparent activation energy of sticking is only a rough measure of the saddle's energy from the gas. RPBE has no dispersion term, so can put a state that dispersion binds, as it does a large adsorbed molecule, far too high. The methods' agreement is therefore also counted without it. A value “on a cluster” is a hybrid's on the slab, corrected to the named method on a cluster that is cut from it, and so isn't independent of that hybrid's."}, {"for": ["none"], "about": "Plane-wave PAW DFT on slabs in the DFT code, with no zero-point terms. A learned potential proposed the structures, r²SCAN+rVV10 converged them, and any other method is a single point on those. This sort of step missed our check against measurements. Against 3 measured activation energies of hydrides' and HCl's sticking on Si(001) and Ge(001), with zero-point terms added and the lowest of our mechanisms for each, r²SCAN+rVV10 was off by 0.33 eV on average (98% of their mean size), and too low in each. On the same structures the error was 0.26 eV (77%) in HSE06-D3(BJ), 0.21 eV (62%) in rev-vdW-DF2, 0.19 eV (57%) in RPBE. An apparent activation energy of sticking is only a rough measure of the saddle's energy from the gas. RPBE has no dispersion term, so can put a state that dispersion binds, as it does a large adsorbed molecule, far too high. The methods' agreement is therefore also counted without it."}], "members": [{"member": "H", "note": "Its reaction energy is for the product in which PH₂ goes to the Sn atom and H to the Ge atom, and its other values are for a path on which PH₂ goes to the Ge atom and H to the Sn atom.", "r²SCAN+rVV10": -0.05, "HSE06-D3(BJ)": -0.01, "rev-vdW-DF2": 0.19, "RPBE": 0.59, "ωB97M-V on a cluster": 0.34}, {"member": "none", "r²SCAN+rVV10": 0.01, "HSE06-D3(BJ)": 0.05, "rev-vdW-DF2": 0.25, "RPBE": 0.68}], "agreement": {"margin": 0.03, "all methods but RPBE and ωB97M-V on a cluster": {"on_each_member's_sign": {"agree": 0, "disagree": 1, "too_close_to_tell": 1}, "on_each_pair's_order": {"agree": 1, "disagree": 0}}, "all methods": {"on_each_member's_sign": {"agree": 0, "disagree": 1, "too_close_to_tell": 1}, "on_each_pair's_order": {"agree": 1, "disagree": 0}}, "HSE06-D3(BJ) against r²SCAN+rVV10": {"on_each_member's_sign": {"agree": 0, "disagree": 0, "too_close_to_tell": 2}, "on_each_pair's_order": {"agree": 1, "disagree": 0}, "mean_difference": 0.04, "mean_absolute_difference_as_percent_of_the_mean_size": 133.3, "mean_absolute_difference_in_changes_between_members_as_percent_of_their_mean_size": 0.0}, "rev-vdW-DF2 against r²SCAN+rVV10": {"on_each_member's_sign": {"agree": 0, "disagree": 1, "too_close_to_tell": 1}, "on_each_pair's_order": {"agree": 1, "disagree": 0}, "mean_difference": 0.24, "mean_absolute_difference_as_percent_of_the_mean_size": 800.0, "mean_absolute_difference_in_changes_between_members_as_percent_of_their_mean_size": 0.0}, "RPBE against r²SCAN+rVV10": {"on_each_member's_sign": {"agree": 0, "disagree": 1, "too_close_to_tell": 1}, "on_each_pair's_order": {"agree": 1, "disagree": 0}, "mean_difference": 0.655, "mean_absolute_difference_as_percent_of_the_mean_size": 2183.3, "mean_absolute_difference_in_changes_between_members_as_percent_of_their_mean_size": 50.0}}}, {"quantity": "the adsorption energy, in eV", "methods_and_checks": [{"for": ["H"], "about": "Plane-wave PAW DFT on slabs in the DFT code, with no zero-point terms. A learned potential proposed the structures, r²SCAN+rVV10 converged them, and any other method is a single point on those. This sort of step missed our check against measurements. Against 3 measured activation energies of hydrides' and HCl's sticking on Si(001) and Ge(001), with zero-point terms added and the lowest of our mechanisms for each, r²SCAN+rVV10 was off by 0.33 eV on average (98% of their mean size), and too low in each. On the same structures the error was 0.26 eV (77%) in HSE06-D3(BJ), 0.21 eV (62%) in rev-vdW-DF2, 0.19 eV (57%) in RPBE. An apparent activation energy of sticking is only a rough measure of the saddle's energy from the gas. RPBE has no dispersion term, so can put a state that dispersion binds, as it does a large adsorbed molecule, far too high. The methods' agreement is therefore also counted without it. A value “on a cluster” is a hybrid's on the slab, corrected to the named method on a cluster that is cut from it, and so isn't independent of that hybrid's."}, {"for": ["none"], "about": "Plane-wave PAW DFT on slabs in the DFT code, with no zero-point terms. A learned potential proposed the structures, r²SCAN+rVV10 converged them, and any other method is a single point on those. This sort of step missed our check against measurements. Against 3 measured activation energies of hydrides' and HCl's sticking on Si(001) and Ge(001), with zero-point terms added and the lowest of our mechanisms for each, r²SCAN+rVV10 was off by 0.33 eV on average (98% of their mean size), and too low in each. On the same structures the error was 0.26 eV (77%) in HSE06-D3(BJ), 0.21 eV (62%) in rev-vdW-DF2, 0.19 eV (57%) in RPBE. An apparent activation energy of sticking is only a rough measure of the saddle's energy from the gas. RPBE has no dispersion term, so can put a state that dispersion binds, as it does a large adsorbed molecule, far too high. The methods' agreement is therefore also counted without it."}], "members": [{"member": "H", "note": "Its reaction energy is for the product in which PH₂ goes to the Sn atom and H to the Ge atom, and its other values are for a path on which PH₂ goes to the Ge atom and H to the Sn atom.", "r²SCAN+rVV10": -1.02, "HSE06-D3(BJ)": -1.12, "rev-vdW-DF2": -0.85, "RPBE": -0.42, "ωB97M-V on a cluster": -1.03}, {"member": "none", "r²SCAN+rVV10": -1.1, "HSE06-D3(BJ)": -1.19, "rev-vdW-DF2": -0.86, "RPBE": -0.42}], "agreement": {"margin": 0.03, "all methods but RPBE and ωB97M-V on a cluster": {"on_each_member's_sign": {"agree": 2, "disagree": 0}, "on_each_pair's_order": {"agree": 0, "disagree": 0, "too_close_to_tell": 1}}, "all methods": {"on_each_member's_sign": {"agree": 2, "disagree": 0}, "on_each_pair's_order": {"agree": 0, "disagree": 0, "too_close_to_tell": 1}}, "HSE06-D3(BJ) against r²SCAN+rVV10": {"on_each_member's_sign": {"agree": 2, "disagree": 0}, "on_each_pair's_order": {"agree": 1, "disagree": 0}, "mean_difference": -0.095, "mean_absolute_difference_as_percent_of_the_mean_size": 9.0, "mean_absolute_difference_in_changes_between_members_as_percent_of_their_mean_size": 12.5}, "rev-vdW-DF2 against r²SCAN+rVV10": {"on_each_member's_sign": {"agree": 2, "disagree": 0}, "on_each_pair's_order": {"agree": 0, "disagree": 0, "too_close_to_tell": 1}, "mean_difference": 0.205, "mean_absolute_difference_as_percent_of_the_mean_size": 19.3, "mean_absolute_difference_in_changes_between_members_as_percent_of_their_mean_size": 87.5}, "RPBE against r²SCAN+rVV10": {"on_each_member's_sign": {"agree": 2, "disagree": 0}, "on_each_pair's_order": {"agree": 0, "disagree": 0, "too_close_to_tell": 1}, "mean_difference": 0.64, "mean_absolute_difference_as_percent_of_the_mean_size": 60.4, "mean_absolute_difference_in_changes_between_members_as_percent_of_their_mean_size": 100.0}}}, {"quantity": "the reaction energy, in eV", "methods_and_checks": [{"for": ["H"], "about": "Plane-wave PAW DFT on slabs in the DFT code, with no zero-point terms. A learned potential proposed the structures, r²SCAN+rVV10 converged them, and any other method is a single point on those. This sort of step missed our check against measurements. Against 3 measured activation energies of hydrides' and HCl's sticking on Si(001) and Ge(001), with zero-point terms added and the lowest of our mechanisms for each, r²SCAN+rVV10 was off by 0.33 eV on average (98% of their mean size), and too low in each. On the same structures the error was 0.26 eV (77%) in HSE06-D3(BJ), 0.21 eV (62%) in rev-vdW-DF2, 0.19 eV (57%) in RPBE. An apparent activation energy of sticking is only a rough measure of the saddle's energy from the gas. RPBE has no dispersion term, so can put a state that dispersion binds, as it does a large adsorbed molecule, far too high. The methods' agreement is therefore also counted without it. A value “on a cluster” is a hybrid's on the slab, corrected to the named method on a cluster that is cut from it, and so isn't independent of that hybrid's."}, {"for": ["none"], "about": "Plane-wave PAW DFT on slabs in the DFT code, with no zero-point terms. A learned potential proposed the structures, r²SCAN+rVV10 converged them, and any other method is a single point on those. This sort of step missed our check against measurements. Against 3 measured activation energies of hydrides' and HCl's sticking on Si(001) and Ge(001), with zero-point terms added and the lowest of our mechanisms for each, r²SCAN+rVV10 was off by 0.33 eV on average (98% of their mean size), and too low in each. On the same structures the error was 0.26 eV (77%) in HSE06-D3(BJ), 0.21 eV (62%) in rev-vdW-DF2, 0.19 eV (57%) in RPBE. An apparent activation energy of sticking is only a rough measure of the saddle's energy from the gas. RPBE has no dispersion term, so can put a state that dispersion binds, as it does a large adsorbed molecule, far too high. The methods' agreement is therefore also counted without it."}], "members": [{"member": "H", "note": "Its reaction energy is for the product in which PH₂ goes to the Sn atom and H to the Ge atom, and its other values are for a path on which PH₂ goes to the Ge atom and H to the Sn atom.", "r²SCAN+rVV10": -1.47, "HSE06-D3(BJ)": -1.52, "rev-vdW-DF2": -1.08, "RPBE": -0.79}, {"member": "none", "r²SCAN+rVV10": -1.2, "HSE06-D3(BJ)": -1.26, "rev-vdW-DF2": -0.84, "RPBE": -0.46}], "agreement": {"margin": 0.03, "all methods but RPBE": {"on_each_member's_sign": {"agree": 2, "disagree": 0}, "on_each_pair's_order": {"agree": 1, "disagree": 0}}, "all methods": {"on_each_member's_sign": {"agree": 2, "disagree": 0}, "on_each_pair's_order": {"agree": 1, "disagree": 0}}, "HSE06-D3(BJ) against r²SCAN+rVV10": {"on_each_member's_sign": {"agree": 2, "disagree": 0}, "on_each_pair's_order": {"agree": 1, "disagree": 0}, "mean_difference": -0.055, "mean_absolute_difference_as_percent_of_the_mean_size": 4.1, "mean_absolute_difference_in_changes_between_members_as_percent_of_their_mean_size": 3.7}, "rev-vdW-DF2 against r²SCAN+rVV10": {"on_each_member's_sign": {"agree": 2, "disagree": 0}, "on_each_pair's_order": {"agree": 1, "disagree": 0}, "mean_difference": 0.375, "mean_absolute_difference_as_percent_of_the_mean_size": 28.1, "mean_absolute_difference_in_changes_between_members_as_percent_of_their_mean_size": 11.1}, "RPBE against r²SCAN+rVV10": {"on_each_member's_sign": {"agree": 2, "disagree": 0}, "on_each_pair's_order": {"agree": 1, "disagree": 0}, "mean_difference": 0.71, "mean_absolute_difference_as_percent_of_the_mean_size": 53.2, "mean_absolute_difference_in_changes_between_members_as_percent_of_their_mean_size": 22.2}}}]}